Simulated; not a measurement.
{"formula": "HfTi2NiPd3As4", "space_group": "Pm", "property": "electric field gradients and quadrupole couplings", "method": {"name": "r²SCAN", "program": "our DFT code", "known_error": "In our tests on 74 crystals, 83 quadrupole couplings of various elements lay typically 10% from the measured ones, and within 25% four times in five, though small ones can be far off."}, "notes": ["The gradients are for atoms at rest. Vzz is the tensor's principal value of largest size. A coupling is the size of eQVzz/h, for the isotope's tabulated quadrupole moment Q (Stone, IAEA, INDC(NDS)-0833, 2021). A site's number counts its element's sites in the structure's order.", "Spin–orbit coupling is left out, which can move the gradients at and beside Hf. In our tests it moved some heavy elements' by next to nothing, and Bi's in Bi₂Se₃ by over half.", "The gradient at Ni is less sure than the known error says. In our repeats of gradients over 0.3 × 10²¹ V/m² that passed our other checks, our DFT code's and VASP's sizes differed by over a quarter at 17 of 48 sites of Ni and 12 of 44 of Ir, against 4% of all others."], "caution": "Some of these results are doubtful; see the notes after them.", "structure": {"cell": {"a": 6.344, "b": 3.818, "c": 7.488, "beta": 90.5}, "sites": [["Hf", "1a", 0, 0, 0], ["Ti", "1b", 0.0796, 0.5, 0.3708], ["Ti", "1b", 0.5754, 0.5, 0.5088], ["Ni", "1b", 0.6903, 0.5, 0.1335], ["Pd", "1a", 0.4018, 0, 0.2463], ["Pd", "1a", 0.8898, 0, 0.6272], ["Pd", "1b", 0.1711, 0.5, 0.7478], ["As", "1a", 0.307, 0, 0.5651], ["As", "1a", 0.7928, 0, 0.3089], ["As", "1b", 0.2988, 0.5, 0.0622], ["As", "1b", 0.744, 0.5, 0.8217]], "relaxed_in": "r²SCAN", "starting_structure": "a calculated one from the Open Quantum Materials Database"}, "values": {"sites": {"Hf": {"Vzz_1e21_V_per_m2": -10.9, "asymmetry": 0.91, "isotope": "177Hf", "quadrupole_coupling_size_MHz": 890, "highest_NQR_line_MHz": 174}, "Ti1": {"Vzz_1e21_V_per_m2": -1.78, "asymmetry": 0.2, "isotope": "49Ti", "quadrupole_coupling_size_MHz": 10.6, "highest_NQR_line_MHz": 2.27}, "Ti2": {"Vzz_1e21_V_per_m2": -1.49, "asymmetry": 0.05, "isotope": "49Ti", "quadrupole_coupling_size_MHz": 8.87, "highest_NQR_line_MHz": 1.9}, "Ni": {"Vzz_1e21_V_per_m2": -0.92, "asymmetry": 0.74, "isotope": "61Ni", "quadrupole_coupling_size_MHz": 3.61, "highest_NQR_line_MHz": 1.96}, "Pd1": {"Vzz_1e21_V_per_m2": null}, "Pd2": {"Vzz_1e21_V_per_m2": null}, "Pd3": {"Vzz_1e21_V_per_m2": null}, "As1": {"Vzz_1e21_V_per_m2": 9.58, "asymmetry": 0.28, "Vzz_axis": "towards a neighbouring Pd", "isotope": "75As", "quadrupole_coupling_size_MHz": 72.1, "highest_NQR_line_MHz": 36.5}, "As2": {"Vzz_1e21_V_per_m2": 3.01, "asymmetry": 0.91, "Vzz_axis": "at 56° to its shortest bond (to Ni)", "isotope": "75As", "quadrupole_coupling_size_MHz": 22.6, "highest_NQR_line_MHz": 12.8}, "As3": {"Vzz_1e21_V_per_m2": -2.75, "asymmetry": 0.33, "Vzz_axis": "along b", "isotope": "75As", "quadrupole_coupling_size_MHz": 20.7, "highest_NQR_line_MHz": 10.5}, "As4": {"Vzz_1e21_V_per_m2": 13.8, "asymmetry": 0.91, "Vzz_axis": "at 53° to its shortest bond (to Ni)", "isotope": "75As", "quadrupole_coupling_size_MHz": 104, "highest_NQR_line_MHz": 58.6}}}, "ground_state": {"method": "r²SCAN", "program": "our DFT code", "energy_above_hull_meV_per_atom": 36, "magnetic_order": "none"}, "notes_on_the_results": {"notes": ["In 10²¹ V/m², Vzz comes out as +1.84 (asymmetry 0.37) at Pd1, +2.5 (asymmetry 0.31) at Pd2 and −3.26 (asymmetry 0.28) at Pd3. That isn't given as a value, since it's what is left of large parts that cancel, on which our codes have disagreed.", "By Löwdin's projections, As1's p orbital along the axis of Vzz holds 1.22 electrons, and the two across it 1.32 each on average; As2's p orbital along the axis of Vzz holds 1.31 electrons, and the two across it 1.33 each on average; As4's p orbital along the axis of Vzz holds 1.16 electrons, and the two across it 1.30 each on average. These counts move charge from anions to cations, so they compare only between sites with like neighbours, and to about 0.03 electron. In our tests an imbalance of under 0.2 electron followed the gradient poorly.", "At Hf, Ti1, Ti2 and Ni, a coarser mesh of k-points may change the gradient by up to a quarter, or by 0.04 × 10²¹ V/m² where it is small.", "Where the asymmetry is near 1, Vzz's sign and axis say little."]}, "run_times": {"this_property": ["Our DFT code, r²SCAN single point with electric field gradients, 2 runs (11 atoms): 37 s (480 k-points) and 45 s (1,008 k-points) on 16 vCPUs.", "Our DFT code, r²SCAN single point (11 atoms, 480 k-points): 35 s on 16 vCPUs (AMD EPYC).", "Together these used 31 vCPU-minutes."]}}